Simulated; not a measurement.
{"series": "on β-Si₃N₄(0001) with 6.0 NH₂ and 6.0 NH per nm², at a grafted M–NH₂: TaCl₅ binds at N–H and loses Cl as HCl", "what_changes": "the hydroxide or amide that is grafted beneath", "about": "These values are gathered from the members' own records, and the series may have further members that aren't given here. A pair of members is compared in the methods that have both. The methods disagree on it if two put it in opposite orders, each by more than any stated margin, and it's otherwise too close to tell if one is within that margin. Signs are counted likewise. A percentage is null where the mean size is within the margin. Agreement between methods doesn't show that they're right.", "quantities": [{"quantity": "the barrier from the lowest earlier minimum on the surface to the saddle, in eV", "methods_and_checks": [{"for": ["Al(NH₂)₂", "B(NH₂)₂", "Ga(NH₂)₂"], "about": "Plane-wave PAW DFT on slabs in VASP 6.6.1, with no zero-point terms. A learned potential proposed the structures, r²SCAN+rVV10 converged them, and any other method is a single point on those. This sort of step missed our check against measurements. Against 4 measured apparent activation energies, of silanes with silica's OH and of water with Al–CH₃, with zero-point terms added, r²SCAN+rVV10 was off by 0.27 eV on average (31% of their mean size), and too low in 2. On the same structures the error was 0.26 eV (30%) in HSE06-D3(BJ), 0.28 eV (33%) in rev-vdW-DF2, 0.48 eV (56%) in RPBE. Of 5 differences over 0.3 eV between those cases, r²SCAN+rVV10 had the right sign in 3, and was off by 0.45 eV (55%) on average. One reference was measured in supercritical CO₂, and one is our slope through two measured rates. No barrier of a metal precursor, or on a nitride, was checked. As a rough test of energies, one molecule's ligand exchanges in r²SCAN+rVV10 released this share of a whole cycle's measured heat, which includes the film's condensation: 72% for Al₂O₃. These checks, and any counts of repeated searches, are from calculations in our DFT code, another code. On our DFT code's structures for 81 cases, VASP's barriers and energies differed from that code's by a mean 0.016 eV in r²SCAN+rVV10 (1.4% of their mean size), by 0.009 eV or less in HSE06-D3(BJ) and RPBE (under 1%), and by 0.031 eV in rev-vdW-DF2 (3%). In the 38 quickest of 64 cases that were repeated whole, r²SCAN+rVV10's values differed by a median 0.013 eV (1%). But three of those searches ended with another path or site, and had values up to fourfold, or 1.5 eV, apart. RPBE has no dispersion term, so can put a state that dispersion binds, as it does a large adsorbed molecule, far too high. The methods' agreement is therefore also counted without it."}, {"for": ["Si(NH₂)₃", "Ta(NH₂)₄"], "about": "Plane-wave PAW DFT on slabs in VASP 6.6.1, with no zero-point terms. A learned potential proposed the structures, r²SCAN+rVV10 converged them, and any other method is a single point on those. This sort of step missed our check against measurements. Against 4 measured apparent activation energies, of silanes with silica's OH and of water with Al–CH₃, with zero-point terms added, r²SCAN+rVV10 was off by 0.27 eV on average (31% of their mean size), and too low in 2. On the same structures the error was 0.26 eV (30%) in HSE06-D3(BJ), 0.28 eV (33%) in rev-vdW-DF2, 0.48 eV (56%) in RPBE. Of 5 differences over 0.3 eV between those cases, r²SCAN+rVV10 had the right sign in 3, and was off by 0.45 eV (55%) on average. One reference was measured in supercritical CO₂, and one is our slope through two measured rates. No barrier of a metal precursor, or on a nitride, was checked. As a rough test of energies, one molecule's ligand exchanges in r²SCAN+rVV10 released this share of a whole cycle's measured heat, which includes the film's condensation: 72% for Al₂O₃. These checks, and any counts of repeated searches, are from calculations in our DFT code, another code. On our DFT code's structures for 81 cases, VASP's barriers and energies differed from that code's by a mean 0.016 eV in r²SCAN+rVV10 (1.4% of their mean size), by 0.009 eV or less in HSE06-D3(BJ) and RPBE (under 1%), and by 0.031 eV in rev-vdW-DF2 (3%). In the 38 quickest of 64 cases that were repeated whole, r²SCAN+rVV10's values differed by a median 0.013 eV (1%). But three of those searches ended with another path or site, and had values up to fourfold, or 1.5 eV, apart. RPBE has no dispersion term, so can put a state that dispersion binds, as it does a large adsorbed molecule, far too high. The methods' agreement is therefore also counted without it. A value “on a cluster” is a hybrid's on the slab, corrected to the named method on a cluster that is cut from it, and so isn't independent of that hybrid's."}], "members": [{"member": "Al(NH₂)₂", "note": "Its own record lists a doubt.", "r²SCAN+rVV10": 0.98, "HSE06-D3(BJ)": 0.97, "rev-vdW-DF2": 0.98, "RPBE": 1.31}, {"member": "B(NH₂)₂", "note": "Its own record lists a doubt.", "r²SCAN+rVV10": 0.95, "HSE06-D3(BJ)": 0.92, "rev-vdW-DF2": 0.91, "RPBE": 0.83}, {"member": "Ga(NH₂)₂", "note": "Its own record lists a doubt. Its barrier is out of a deeper well, in which a bond has already changed.", "r²SCAN+rVV10": 0.72, "HSE06-D3(BJ)": 0.73, "rev-vdW-DF2": 0.71, "RPBE": 0.55}, {"member": "Si(NH₂)₃", "note": "Its own record lists a doubt.", "r²SCAN+rVV10": 1.05, "HSE06-D3(BJ)": 1.04, "rev-vdW-DF2": 1.0, "RPBE": 1.23, "ωB97M-V on a cluster": 1.08}, {"member": "Ta(NH₂)₄", "note": "Its own record lists a doubt. A deeper minimum, in which a bond had already parted, isn't counted. Its saddle is very loose, or another motion's.", "r²SCAN+rVV10": 0.71, "HSE06-D3(BJ)": 0.63, "rev-vdW-DF2": 0.65, "RPBE": 0.74, "ωB97M-V on a cluster": 0.63}], "agreement": {"margin": 0.03, "all methods but RPBE and ωB97M-V on a cluster": {"on_each_member's_sign": {"agree": 5, "disagree": 0}, "on_each_pair's_order": {"agree": 7, "disagree": 0, "too_close_to_tell": 3}}, "all methods": {"on_each_member's_sign": {"agree": 5, "disagree": 0}, "on_each_pair's_order": {"agree": 7, "disagree": 2, "too_close_to_tell": 1}}, "HSE06-D3(BJ) against r²SCAN+rVV10": {"on_each_member's_sign": {"agree": 5, "disagree": 0}, "on_each_pair's_order": {"agree": 8, "disagree": 0, "too_close_to_tell": 2}, "mean_difference": -0.024, "mean_absolute_difference_as_percent_of_the_mean_size": 3.2, "mean_absolute_difference_in_changes_between_members_as_percent_of_their_mean_size": 21.3}, "rev-vdW-DF2 against r²SCAN+rVV10": {"on_each_member's_sign": {"agree": 5, "disagree": 0}, "on_each_pair's_order": {"agree": 7, "disagree": 0, "too_close_to_tell": 3}, "mean_difference": -0.032, "mean_absolute_difference_as_percent_of_the_mean_size": 3.6, "mean_absolute_difference_in_changes_between_members_as_percent_of_their_mean_size": 17.0}, "RPBE against r²SCAN+rVV10": {"on_each_member's_sign": {"agree": 5, "disagree": 0}, "on_each_pair's_order": {"agree": 7, "disagree": 1, "too_close_to_tell": 2}, "mean_difference": 0.05, "mean_absolute_difference_as_percent_of_the_mean_size": 18.8, "mean_absolute_difference_in_changes_between_members_as_percent_of_their_mean_size": 138.3}, "ωB97M-V on a cluster against r²SCAN+rVV10": {"on_each_member's_sign": {"agree": 2, "disagree": 0}, "on_each_pair's_order": {"agree": 1, "disagree": 0}, "mean_difference": -0.025, "mean_absolute_difference_as_percent_of_the_mean_size": 6.2, "mean_absolute_difference_in_changes_between_members_as_percent_of_their_mean_size": 32.4}}}, {"quantity": "the largest rise on the whole way from the reactants to the products, any desorption included, in eV", "methods_and_checks": [{"for": ["Al(NH₂)₂", "B(NH₂)₂", "Ga(NH₂)₂"], "about": "Plane-wave PAW DFT on slabs in VASP 6.6.1, with no zero-point terms. A learned potential proposed the structures, r²SCAN+rVV10 converged them, and any other method is a single point on those. This sort of step missed our check against measurements. Against 4 measured apparent activation energies, of silanes with silica's OH and of water with Al–CH₃, with zero-point terms added, r²SCAN+rVV10 was off by 0.27 eV on average (31% of their mean size), and too low in 2. On the same structures the error was 0.26 eV (30%) in HSE06-D3(BJ), 0.28 eV (33%) in rev-vdW-DF2, 0.48 eV (56%) in RPBE. Of 5 differences over 0.3 eV between those cases, r²SCAN+rVV10 had the right sign in 3, and was off by 0.45 eV (55%) on average. One reference was measured in supercritical CO₂, and one is our slope through two measured rates. No barrier of a metal precursor, or on a nitride, was checked. As a rough test of energies, one molecule's ligand exchanges in r²SCAN+rVV10 released this share of a whole cycle's measured heat, which includes the film's condensation: 72% for Al₂O₃. These checks, and any counts of repeated searches, are from calculations in our DFT code, another code. On our DFT code's structures for 81 cases, VASP's barriers and energies differed from that code's by a mean 0.016 eV in r²SCAN+rVV10 (1.4% of their mean size), by 0.009 eV or less in HSE06-D3(BJ) and RPBE (under 1%), and by 0.031 eV in rev-vdW-DF2 (3%). In the 38 quickest of 64 cases that were repeated whole, r²SCAN+rVV10's values differed by a median 0.013 eV (1%). But three of those searches ended with another path or site, and had values up to fourfold, or 1.5 eV, apart. RPBE has no dispersion term, so can put a state that dispersion binds, as it does a large adsorbed molecule, far too high. The methods' agreement is therefore also counted without it."}, {"for": ["Si(NH₂)₃", "Ta(NH₂)₄"], "about": "Plane-wave PAW DFT on slabs in VASP 6.6.1, with no zero-point terms. A learned potential proposed the structures, r²SCAN+rVV10 converged them, and any other method is a single point on those. This sort of step missed our check against measurements. Against 4 measured apparent activation energies, of silanes with silica's OH and of water with Al–CH₃, with zero-point terms added, r²SCAN+rVV10 was off by 0.27 eV on average (31% of their mean size), and too low in 2. On the same structures the error was 0.26 eV (30%) in HSE06-D3(BJ), 0.28 eV (33%) in rev-vdW-DF2, 0.48 eV (56%) in RPBE. Of 5 differences over 0.3 eV between those cases, r²SCAN+rVV10 had the right sign in 3, and was off by 0.45 eV (55%) on average. One reference was measured in supercritical CO₂, and one is our slope through two measured rates. No barrier of a metal precursor, or on a nitride, was checked. As a rough test of energies, one molecule's ligand exchanges in r²SCAN+rVV10 released this share of a whole cycle's measured heat, which includes the film's condensation: 72% for Al₂O₃. These checks, and any counts of repeated searches, are from calculations in our DFT code, another code. On our DFT code's structures for 81 cases, VASP's barriers and energies differed from that code's by a mean 0.016 eV in r²SCAN+rVV10 (1.4% of their mean size), by 0.009 eV or less in HSE06-D3(BJ) and RPBE (under 1%), and by 0.031 eV in rev-vdW-DF2 (3%). In the 38 quickest of 64 cases that were repeated whole, r²SCAN+rVV10's values differed by a median 0.013 eV (1%). But three of those searches ended with another path or site, and had values up to fourfold, or 1.5 eV, apart. RPBE has no dispersion term, so can put a state that dispersion binds, as it does a large adsorbed molecule, far too high. The methods' agreement is therefore also counted without it. A value “on a cluster” is a hybrid's on the slab, corrected to the named method on a cluster that is cut from it, and so isn't independent of that hybrid's."}], "members": [{"member": "Al(NH₂)₂", "note": "Its own record lists a doubt.", "r²SCAN+rVV10": 1.26, "HSE06-D3(BJ)": 1.19, "rev-vdW-DF2": 1.23, "RPBE": 1.31}, {"member": "B(NH₂)₂", "note": "Its own record lists a doubt.", "r²SCAN+rVV10": 1.46, "HSE06-D3(BJ)": 1.35, "rev-vdW-DF2": 1.35, "RPBE": 0.87}, {"member": "Ga(NH₂)₂", "note": "Its own record lists a doubt. Its barrier is out of a deeper well, in which a bond has already changed.", "r²SCAN+rVV10": 1.11, "HSE06-D3(BJ)": 1.1, "rev-vdW-DF2": 1.05, "RPBE": 0.55}, {"member": "Si(NH₂)₃", "note": "Its own record lists a doubt.", "r²SCAN+rVV10": 1.19, "HSE06-D3(BJ)": 1.12, "rev-vdW-DF2": 1.1, "RPBE": 1.23, "ωB97M-V on a cluster": 1.08}, {"member": "Ta(NH₂)₄", "note": "Its own record lists a doubt. A deeper minimum, in which a bond had already parted, isn't counted.", "r²SCAN+rVV10": 1.12, "HSE06-D3(BJ)": 1.03, "rev-vdW-DF2": 1.04, "RPBE": 0.74, "ωB97M-V on a cluster": 0.99}], "agreement": {"margin": 0.03, "all methods but RPBE and ωB97M-V on a cluster": {"on_each_member's_sign": {"agree": 5, "disagree": 0}, "on_each_pair's_order": {"agree": 8, "disagree": 0, "too_close_to_tell": 2}}, "all methods": {"on_each_member's_sign": {"agree": 5, "disagree": 0}, "on_each_pair's_order": {"agree": 6, "disagree": 3, "too_close_to_tell": 1}}, "HSE06-D3(BJ) against r²SCAN+rVV10": {"on_each_member's_sign": {"agree": 5, "disagree": 0}, "on_each_pair's_order": {"agree": 8, "disagree": 0, "too_close_to_tell": 2}, "mean_difference": -0.07, "mean_absolute_difference_as_percent_of_the_mean_size": 5.7, "mean_absolute_difference_in_changes_between_members_as_percent_of_their_mean_size": 26.2}, "rev-vdW-DF2 against r²SCAN+rVV10": {"on_each_member's_sign": {"agree": 5, "disagree": 0}, "on_each_pair's_order": {"agree": 9, "disagree": 0, "too_close_to_tell": 1}, "mean_difference": -0.074, "mean_absolute_difference_as_percent_of_the_mean_size": 6.0, "mean_absolute_difference_in_changes_between_members_as_percent_of_their_mean_size": 22.6}, "RPBE against r²SCAN+rVV10": {"on_each_member's_sign": {"agree": 5, "disagree": 0}, "on_each_pair's_order": {"agree": 7, "disagree": 2, "too_close_to_tell": 1}, "mean_difference": -0.288, "mean_absolute_difference_as_percent_of_the_mean_size": 26.4, "mean_absolute_difference_in_changes_between_members_as_percent_of_their_mean_size": 223.8}, "ωB97M-V on a cluster against r²SCAN+rVV10": {"on_each_member's_sign": {"agree": 2, "disagree": 0}, "on_each_pair's_order": {"agree": 1, "disagree": 0}, "mean_difference": -0.12, "mean_absolute_difference_as_percent_of_the_mean_size": 10.4, "mean_absolute_difference_in_changes_between_members_as_percent_of_their_mean_size": 28.6}}}, {"quantity": "the saddle's energy from the gas, in eV", "methods_and_checks": [{"for": ["Al(NH₂)₂", "B(NH₂)₂", "Ga(NH₂)₂"], "about": "Plane-wave PAW DFT on slabs in VASP 6.6.1, with no zero-point terms. A learned potential proposed the structures, r²SCAN+rVV10 converged them, and any other method is a single point on those. This sort of step missed our check against measurements. Against 4 measured apparent activation energies, of silanes with silica's OH and of water with Al–CH₃, with zero-point terms added, r²SCAN+rVV10 was off by 0.27 eV on average (31% of their mean size), and too low in 2. On the same structures the error was 0.26 eV (30%) in HSE06-D3(BJ), 0.28 eV (33%) in rev-vdW-DF2, 0.48 eV (56%) in RPBE. Of 5 differences over 0.3 eV between those cases, r²SCAN+rVV10 had the right sign in 3, and was off by 0.45 eV (55%) on average. One reference was measured in supercritical CO₂, and one is our slope through two measured rates. No barrier of a metal precursor, or on a nitride, was checked. As a rough test of energies, one molecule's ligand exchanges in r²SCAN+rVV10 released this share of a whole cycle's measured heat, which includes the film's condensation: 72% for Al₂O₃. These checks, and any counts of repeated searches, are from calculations in our DFT code, another code. On our DFT code's structures for 81 cases, VASP's barriers and energies differed from that code's by a mean 0.016 eV in r²SCAN+rVV10 (1.4% of their mean size), by 0.009 eV or less in HSE06-D3(BJ) and RPBE (under 1%), and by 0.031 eV in rev-vdW-DF2 (3%). In the 38 quickest of 64 cases that were repeated whole, r²SCAN+rVV10's values differed by a median 0.013 eV (1%). But three of those searches ended with another path or site, and had values up to fourfold, or 1.5 eV, apart. RPBE has no dispersion term, so can put a state that dispersion binds, as it does a large adsorbed molecule, far too high. The methods' agreement is therefore also counted without it."}, {"for": ["Si(NH₂)₃", "Ta(NH₂)₄"], "about": "Plane-wave PAW DFT on slabs in VASP 6.6.1, with no zero-point terms. A learned potential proposed the structures, r²SCAN+rVV10 converged them, and any other method is a single point on those. This sort of step missed our check against measurements. Against 4 measured apparent activation energies, of silanes with silica's OH and of water with Al–CH₃, with zero-point terms added, r²SCAN+rVV10 was off by 0.27 eV on average (31% of their mean size), and too low in 2. On the same structures the error was 0.26 eV (30%) in HSE06-D3(BJ), 0.28 eV (33%) in rev-vdW-DF2, 0.48 eV (56%) in RPBE. Of 5 differences over 0.3 eV between those cases, r²SCAN+rVV10 had the right sign in 3, and was off by 0.45 eV (55%) on average. One reference was measured in supercritical CO₂, and one is our slope through two measured rates. No barrier of a metal precursor, or on a nitride, was checked. As a rough test of energies, one molecule's ligand exchanges in r²SCAN+rVV10 released this share of a whole cycle's measured heat, which includes the film's condensation: 72% for Al₂O₃. These checks, and any counts of repeated searches, are from calculations in our DFT code, another code. On our DFT code's structures for 81 cases, VASP's barriers and energies differed from that code's by a mean 0.016 eV in r²SCAN+rVV10 (1.4% of their mean size), by 0.009 eV or less in HSE06-D3(BJ) and RPBE (under 1%), and by 0.031 eV in rev-vdW-DF2 (3%). In the 38 quickest of 64 cases that were repeated whole, r²SCAN+rVV10's values differed by a median 0.013 eV (1%). But three of those searches ended with another path or site, and had values up to fourfold, or 1.5 eV, apart. RPBE has no dispersion term, so can put a state that dispersion binds, as it does a large adsorbed molecule, far too high. The methods' agreement is therefore also counted without it. A value “on a cluster” is a hybrid's on the slab, corrected to the named method on a cluster that is cut from it, and so isn't independent of that hybrid's."}], "members": [{"member": "Al(NH₂)₂", "note": "Its own record lists a doubt.", "r²SCAN+rVV10": -1.57, "HSE06-D3(BJ)": -1.79, "rev-vdW-DF2": -1.37, "RPBE": 0.22}, {"member": "B(NH₂)₂", "note": "Its own record lists a doubt.", "r²SCAN+rVV10": -0.67, "HSE06-D3(BJ)": -0.75, "rev-vdW-DF2": -0.54, "RPBE": 0.49}, {"member": "Ga(NH₂)₂", "note": "Its own record lists a doubt. Its barrier is out of a deeper well, in which a bond has already changed.", "r²SCAN+rVV10": -1.6, "HSE06-D3(BJ)": -1.75, "rev-vdW-DF2": -1.4, "RPBE": -0.39}, {"member": "Si(NH₂)₃", "note": "Its own record lists a doubt.", "r²SCAN+rVV10": -0.8, "HSE06-D3(BJ)": -0.88, "rev-vdW-DF2": -0.68, "RPBE": 0.61, "ωB97M-V on a cluster": -0.88}, {"member": "Ta(NH₂)₄", "note": "Its own record lists a doubt. A deeper minimum, in which a bond had already parted, isn't counted. Its saddle is very loose, or another motion's.", "r²SCAN+rVV10": -1.42, "HSE06-D3(BJ)": -1.57, "rev-vdW-DF2": -1.23, "RPBE": 0.06, "ωB97M-V on a cluster": -1.63}], "agreement": {"margin": 0.03, "all methods but RPBE and ωB97M-V on a cluster": {"on_each_member's_sign": {"agree": 5, "disagree": 0}, "on_each_pair's_order": {"agree": 9, "disagree": 0, "too_close_to_tell": 1}}, "all methods": {"on_each_member's_sign": {"agree": 1, "disagree": 4}, "on_each_pair's_order": {"agree": 7, "disagree": 3}}, "HSE06-D3(BJ) against r²SCAN+rVV10": {"on_each_member's_sign": {"agree": 5, "disagree": 0}, "on_each_pair's_order": {"agree": 9, "disagree": 0, "too_close_to_tell": 1}, "mean_difference": -0.136, "mean_absolute_difference_as_percent_of_the_mean_size": 11.2, "mean_absolute_difference_in_changes_between_members_as_percent_of_their_mean_size": 13.3}, "rev-vdW-DF2 against r²SCAN+rVV10": {"on_each_member's_sign": {"agree": 5, "disagree": 0}, "on_each_pair's_order": {"agree": 9, "disagree": 0, "too_close_to_tell": 1}, "mean_difference": 0.168, "mean_absolute_difference_as_percent_of_the_mean_size": 13.9, "mean_absolute_difference_in_changes_between_members_as_percent_of_their_mean_size": 8.7}, "RPBE against r²SCAN+rVV10": {"on_each_member's_sign": {"agree": 1, "disagree": 4}, "on_each_pair's_order": {"agree": 7, "disagree": 2, "too_close_to_tell": 1}, "mean_difference": 1.41, "mean_absolute_difference_as_percent_of_the_mean_size": 116.3, "mean_absolute_difference_in_changes_between_members_as_percent_of_their_mean_size": 58.2}, "ωB97M-V on a cluster against r²SCAN+rVV10": {"on_each_member's_sign": {"agree": 2, "disagree": 0}, "on_each_pair's_order": {"agree": 1, "disagree": 0}, "mean_difference": -0.145, "mean_absolute_difference_as_percent_of_the_mean_size": 13.1, "mean_absolute_difference_in_changes_between_members_as_percent_of_their_mean_size": 21.0}}}, {"quantity": "the adsorption energy, in eV", "methods_and_checks": [{"for": ["Al(NH₂)₂", "B(NH₂)₂", "Ga(NH₂)₂"], "about": "Plane-wave PAW DFT on slabs in VASP 6.6.1, with no zero-point terms. A learned potential proposed the structures, r²SCAN+rVV10 converged them, and any other method is a single point on those. This sort of step missed our check against measurements. Against 4 measured apparent activation energies, of silanes with silica's OH and of water with Al–CH₃, with zero-point terms added, r²SCAN+rVV10 was off by 0.27 eV on average (31% of their mean size), and too low in 2. On the same structures the error was 0.26 eV (30%) in HSE06-D3(BJ), 0.28 eV (33%) in rev-vdW-DF2, 0.48 eV (56%) in RPBE. Of 5 differences over 0.3 eV between those cases, r²SCAN+rVV10 had the right sign in 3, and was off by 0.45 eV (55%) on average. One reference was measured in supercritical CO₂, and one is our slope through two measured rates. No barrier of a metal precursor, or on a nitride, was checked. As a rough test of energies, one molecule's ligand exchanges in r²SCAN+rVV10 released this share of a whole cycle's measured heat, which includes the film's condensation: 72% for Al₂O₃. These checks, and any counts of repeated searches, are from calculations in our DFT code, another code. On our DFT code's structures for 81 cases, VASP's barriers and energies differed from that code's by a mean 0.016 eV in r²SCAN+rVV10 (1.4% of their mean size), by 0.009 eV or less in HSE06-D3(BJ) and RPBE (under 1%), and by 0.031 eV in rev-vdW-DF2 (3%). In the 38 quickest of 64 cases that were repeated whole, r²SCAN+rVV10's values differed by a median 0.013 eV (1%). But three of those searches ended with another path or site, and had values up to fourfold, or 1.5 eV, apart. RPBE has no dispersion term, so can put a state that dispersion binds, as it does a large adsorbed molecule, far too high. The methods' agreement is therefore also counted without it."}, {"for": ["Si(NH₂)₃", "Ta(NH₂)₄"], "about": "Plane-wave PAW DFT on slabs in VASP 6.6.1, with no zero-point terms. A learned potential proposed the structures, r²SCAN+rVV10 converged them, and any other method is a single point on those. This sort of step missed our check against measurements. Against 4 measured apparent activation energies, of silanes with silica's OH and of water with Al–CH₃, with zero-point terms added, r²SCAN+rVV10 was off by 0.27 eV on average (31% of their mean size), and too low in 2. On the same structures the error was 0.26 eV (30%) in HSE06-D3(BJ), 0.28 eV (33%) in rev-vdW-DF2, 0.48 eV (56%) in RPBE. Of 5 differences over 0.3 eV between those cases, r²SCAN+rVV10 had the right sign in 3, and was off by 0.45 eV (55%) on average. One reference was measured in supercritical CO₂, and one is our slope through two measured rates. No barrier of a metal precursor, or on a nitride, was checked. As a rough test of energies, one molecule's ligand exchanges in r²SCAN+rVV10 released this share of a whole cycle's measured heat, which includes the film's condensation: 72% for Al₂O₃. These checks, and any counts of repeated searches, are from calculations in our DFT code, another code. On our DFT code's structures for 81 cases, VASP's barriers and energies differed from that code's by a mean 0.016 eV in r²SCAN+rVV10 (1.4% of their mean size), by 0.009 eV or less in HSE06-D3(BJ) and RPBE (under 1%), and by 0.031 eV in rev-vdW-DF2 (3%). In the 38 quickest of 64 cases that were repeated whole, r²SCAN+rVV10's values differed by a median 0.013 eV (1%). But three of those searches ended with another path or site, and had values up to fourfold, or 1.5 eV, apart. RPBE has no dispersion term, so can put a state that dispersion binds, as it does a large adsorbed molecule, far too high. The methods' agreement is therefore also counted without it. A value “on a cluster” is a hybrid's on the slab, corrected to the named method on a cluster that is cut from it, and so isn't independent of that hybrid's."}], "members": [{"member": "Al(NH₂)₂", "note": "Its own record lists a doubt. In its adsorbed state a bond of the surface's own has already changed.", "r²SCAN+rVV10": -2.55, "HSE06-D3(BJ)": -2.75, "rev-vdW-DF2": -2.34, "RPBE": -1.1}, {"member": "B(NH₂)₂", "note": "Its own record lists a doubt.", "r²SCAN+rVV10": -1.62, "HSE06-D3(BJ)": -1.67, "rev-vdW-DF2": -1.45, "RPBE": -0.34}, {"member": "Ga(NH₂)₂", "note": "Its own record lists a doubt. Its barrier is out of a deeper well, in which a bond has already changed.", "r²SCAN+rVV10": -2.16, "HSE06-D3(BJ)": -2.26, "rev-vdW-DF2": -1.94, "RPBE": -0.94}, {"member": "Si(NH₂)₃", "note": "Its own record lists a doubt.", "r²SCAN+rVV10": -1.86, "HSE06-D3(BJ)": -1.92, "rev-vdW-DF2": -1.68, "RPBE": -0.62, "ωB97M-V on a cluster": -1.97}, {"member": "Ta(NH₂)₄", "note": "Its own record lists a doubt. A deeper minimum, in which a bond had already parted, isn't counted.", "r²SCAN+rVV10": -2.13, "HSE06-D3(BJ)": -2.2, "rev-vdW-DF2": -1.88, "RPBE": -0.68, "ωB97M-V on a cluster": -2.26}], "agreement": {"margin": 0.03, "all methods but RPBE and ωB97M-V on a cluster": {"on_each_member's_sign": {"agree": 5, "disagree": 0}, "on_each_pair's_order": {"agree": 9, "disagree": 0, "too_close_to_tell": 1}}, "all methods": {"on_each_member's_sign": {"agree": 5, "disagree": 0}, "on_each_pair's_order": {"agree": 9, "disagree": 0, "too_close_to_tell": 1}}, "HSE06-D3(BJ) against r²SCAN+rVV10": {"on_each_member's_sign": {"agree": 5, "disagree": 0}, "on_each_pair's_order": {"agree": 9, "disagree": 0, "too_close_to_tell": 1}, "mean_difference": -0.096, "mean_absolute_difference_as_percent_of_the_mean_size": 4.7, "mean_absolute_difference_in_changes_between_members_as_percent_of_their_mean_size": 15.7}, "rev-vdW-DF2 against r²SCAN+rVV10": {"on_each_member's_sign": {"agree": 5, "disagree": 0}, "on_each_pair's_order": {"agree": 9, "disagree": 0, "too_close_to_tell": 1}, "mean_difference": 0.206, "mean_absolute_difference_as_percent_of_the_mean_size": 10.0, "mean_absolute_difference_in_changes_between_members_as_percent_of_their_mean_size": 9.3}, "RPBE against r²SCAN+rVV10": {"on_each_member's_sign": {"agree": 5, "disagree": 0}, "on_each_pair's_order": {"agree": 9, "disagree": 0, "too_close_to_tell": 1}, "mean_difference": 1.33, "mean_absolute_difference_as_percent_of_the_mean_size": 64.3, "mean_absolute_difference_in_changes_between_members_as_percent_of_their_mean_size": 31.0}, "ωB97M-V on a cluster against r²SCAN+rVV10": {"on_each_member's_sign": {"agree": 2, "disagree": 0}, "on_each_pair's_order": {"agree": 1, "disagree": 0}, "mean_difference": -0.12, "mean_absolute_difference_as_percent_of_the_mean_size": 6.0, "mean_absolute_difference_in_changes_between_members_as_percent_of_their_mean_size": 7.4}}}, {"quantity": "the reaction energy, in eV", "methods_and_checks": [{"for": ["Al(NH₂)₂", "B(NH₂)₂", "Ga(NH₂)₂"], "about": "Plane-wave PAW DFT on slabs in VASP 6.6.1, with no zero-point terms. A learned potential proposed the structures, r²SCAN+rVV10 converged them, and any other method is a single point on those. This sort of step missed our check against measurements. Against 4 measured apparent activation energies, of silanes with silica's OH and of water with Al–CH₃, with zero-point terms added, r²SCAN+rVV10 was off by 0.27 eV on average (31% of their mean size), and too low in 2. On the same structures the error was 0.26 eV (30%) in HSE06-D3(BJ), 0.28 eV (33%) in rev-vdW-DF2, 0.48 eV (56%) in RPBE. Of 5 differences over 0.3 eV between those cases, r²SCAN+rVV10 had the right sign in 3, and was off by 0.45 eV (55%) on average. One reference was measured in supercritical CO₂, and one is our slope through two measured rates. No barrier of a metal precursor, or on a nitride, was checked. As a rough test of energies, one molecule's ligand exchanges in r²SCAN+rVV10 released this share of a whole cycle's measured heat, which includes the film's condensation: 72% for Al₂O₃. These checks, and any counts of repeated searches, are from calculations in our DFT code, another code. On our DFT code's structures for 81 cases, VASP's barriers and energies differed from that code's by a mean 0.016 eV in r²SCAN+rVV10 (1.4% of their mean size), by 0.009 eV or less in HSE06-D3(BJ) and RPBE (under 1%), and by 0.031 eV in rev-vdW-DF2 (3%). In the 38 quickest of 64 cases that were repeated whole, r²SCAN+rVV10's values differed by a median 0.013 eV (1%). But three of those searches ended with another path or site, and had values up to fourfold, or 1.5 eV, apart. RPBE has no dispersion term, so can put a state that dispersion binds, as it does a large adsorbed molecule, far too high. The methods' agreement is therefore also counted without it."}, {"for": ["Si(NH₂)₃", "Ta(NH₂)₄"], "about": "Plane-wave PAW DFT on slabs in VASP 6.6.1, with no zero-point terms. A learned potential proposed the structures, r²SCAN+rVV10 converged them, and any other method is a single point on those. This sort of step missed our check against measurements. Against 4 measured apparent activation energies, of silanes with silica's OH and of water with Al–CH₃, with zero-point terms added, r²SCAN+rVV10 was off by 0.27 eV on average (31% of their mean size), and too low in 2. On the same structures the error was 0.26 eV (30%) in HSE06-D3(BJ), 0.28 eV (33%) in rev-vdW-DF2, 0.48 eV (56%) in RPBE. Of 5 differences over 0.3 eV between those cases, r²SCAN+rVV10 had the right sign in 3, and was off by 0.45 eV (55%) on average. One reference was measured in supercritical CO₂, and one is our slope through two measured rates. No barrier of a metal precursor, or on a nitride, was checked. As a rough test of energies, one molecule's ligand exchanges in r²SCAN+rVV10 released this share of a whole cycle's measured heat, which includes the film's condensation: 72% for Al₂O₃. These checks, and any counts of repeated searches, are from calculations in our DFT code, another code. On our DFT code's structures for 81 cases, VASP's barriers and energies differed from that code's by a mean 0.016 eV in r²SCAN+rVV10 (1.4% of their mean size), by 0.009 eV or less in HSE06-D3(BJ) and RPBE (under 1%), and by 0.031 eV in rev-vdW-DF2 (3%). In the 38 quickest of 64 cases that were repeated whole, r²SCAN+rVV10's values differed by a median 0.013 eV (1%). But three of those searches ended with another path or site, and had values up to fourfold, or 1.5 eV, apart. RPBE has no dispersion term, so can put a state that dispersion binds, as it does a large adsorbed molecule, far too high. The methods' agreement is therefore also counted without it. A value “on a cluster” is a hybrid's on the slab, corrected to the named method on a cluster that is cut from it, and so isn't independent of that hybrid's."}], "members": [{"member": "Al(NH₂)₂", "note": "Its own record lists a doubt.", "r²SCAN+rVV10": -1.53, "HSE06-D3(BJ)": -1.78, "rev-vdW-DF2": -1.39, "RPBE": -0.62}, {"member": "B(NH₂)₂", "note": "Its own record lists a doubt.", "r²SCAN+rVV10": -0.16, "HSE06-D3(BJ)": -0.32, "rev-vdW-DF2": -0.1, "RPBE": 0.53}, {"member": "Ga(NH₂)₂", "note": "Its own record lists a doubt. Its barrier is out of a deeper well, in which a bond has already changed.", "r²SCAN+rVV10": -1.42, "HSE06-D3(BJ)": -1.61, "rev-vdW-DF2": -1.27, "RPBE": -0.57}, {"member": "Si(NH₂)₃", "note": "Its own record lists a doubt.", "r²SCAN+rVV10": -0.78, "HSE06-D3(BJ)": -0.96, "rev-vdW-DF2": -0.71, "RPBE": -0.05}, {"member": "Ta(NH₂)₄", "note": "Its own record lists a doubt. A deeper minimum, in which a bond had already parted, isn't counted.", "r²SCAN+rVV10": -1.12, "HSE06-D3(BJ)": -1.3, "rev-vdW-DF2": -0.96, "RPBE": -0.15}], "agreement": {"margin": 0.03, "all methods but RPBE": {"on_each_member's_sign": {"agree": 5, "disagree": 0}, "on_each_pair's_order": {"agree": 10, "disagree": 0}}, "all methods": {"on_each_member's_sign": {"agree": 4, "disagree": 1}, "on_each_pair's_order": {"agree": 10, "disagree": 0}}, "HSE06-D3(BJ) against r²SCAN+rVV10": {"on_each_member's_sign": {"agree": 5, "disagree": 0}, "on_each_pair's_order": {"agree": 10, "disagree": 0}, "mean_difference": -0.192, "mean_absolute_difference_as_percent_of_the_mean_size": 19.2, "mean_absolute_difference_in_changes_between_members_as_percent_of_their_mean_size": 5.6}, "rev-vdW-DF2 against r²SCAN+rVV10": {"on_each_member's_sign": {"agree": 5, "disagree": 0}, "on_each_pair's_order": {"agree": 10, "disagree": 0}, "mean_difference": 0.116, "mean_absolute_difference_as_percent_of_the_mean_size": 11.6, "mean_absolute_difference_in_changes_between_members_as_percent_of_their_mean_size": 8.3}, "RPBE against r²SCAN+rVV10": {"on_each_member's_sign": {"agree": 4, "disagree": 1}, "on_each_pair's_order": {"agree": 10, "disagree": 0}, "mean_difference": 0.83, "mean_absolute_difference_as_percent_of_the_mean_size": 82.8, "mean_absolute_difference_in_changes_between_members_as_percent_of_their_mean_size": 21.9}}}]}